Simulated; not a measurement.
{"material": "amorphous Ge₃₂Sb₂₀Se₂₈S₂₀", "family": "selector and phase-change alloys", "design": {"base": "Ge", "second": "Sb", "second_percent": 20, "third": "Se", "third_percent": 28, "fourth": "S", "fourth_percent": 20}, "nominal_atomic_percent": {"Ge": 32.0, "S": 20.0, "Sb": 20.0, "Se": 28.0}, "method": "One cell of this glass, which learned potentials quenched from the melt and DFT then relaxed. One cell's values scatter about the glass's. The melts were cooled under a load, which was chosen to bring six trial glasses near their measured densities. So fast a quench leaves more disorder than a real glass has, and the composition may really crystallise or unmix. VASP then calculated the cells in r²SCAN+rVV10 at one k-point, without spin. A cell counts as relaxed if no force is over 0.15 eV/Å. A learned potential proposes how the ions follow a strain or a field, and directions in which it slides are pinned. That can leave one cell's modulus a fifth too high. The moduli are Voigt's averages, an upper bound. Neighbours are counted within 0.4 Å of the sum of their covalent radii but not across four-membered rings, and their means are over the atoms. The mean bond length averages each kind of bond's median. The formation energy is from the elements' crystals and molecules, whose runs had their own cutoff and k-meshes, with no correction. The electrons' responses are plain r²SCAN's. The spectrum is of independent electrons on a finer mesh, with the empty bands raised by HSE06's shift. Tauc's line is fitted where α is 100,000 to 400,000 per cm. The index is at 1550 nm, from that spectrum alone. The index leaves out the defects' absorption, below the Tauc gap or under 0.25 eV in r²SCAN. A nearly gapless cell's index can be a fifth from the others'.", "check_against_measurements": {"summary": "Against measurements on chalcogenide films and glasses, this method's mean error, and its root-mean-square error in a change, were: density 3% low and 4% (32 cases, and 1 with no value); Young's modulus 14% low and 20% (32 cases); index 7% high and 11% (18 cases); dielectric constant κ 4% high and 24% (8 cases, and 2 with no value); Tauc gap 22% low and 29% (27 cases). Over amorphous materials of all sorts, they were 1% high and 2% for 50 bond lengths, and 1% high and 13% for 53 coordination numbers. Between like materials the Tauc gap did no better than predicting no change. There were too few cases to judge dielectric constant κ. No formation energy or thermal conductivity was compared.", "properties": {"density": {"bar": "met", "least_change_taken_as_resolved": "10%"}, "Young's modulus": {"bar": "missed, with an error in a change of 20%, against a bar of 13% and 44% for predicting no change", "least_change_taken_as_resolved": "22%"}, "refractive index": {"bar": "missed, with an error in a change of 11%, against a bar of 3.5% and 22% for predicting no change", "least_change_taken_as_resolved": "13%"}, "mean bond length": {"bar": "missed, with an error in a change of 2.7% among films, against a bar of 2% and 22% for predicting no change", "least_change_taken_as_resolved": "4%"}, "mean coordination number": {"bar": "missed, with an error in a change of 13% (15% among films), against a bar of 10% and 69% for predicting no change", "least_change_taken_as_resolved": "17%"}}, "failed": {"Tauc gap, between like materials": "an error in a change of 29%, against a bar of 9% and 24% for predicting no change"}}, "atoms_in_the_cell": {"Ge": 32, "S": 20, "Sb": 20, "Se": 28}, "density_g_per_cm3": 4.642, "youngs_modulus_gpa": 28.884, "mean_coordination": 2.9, "mean_bond_length_angstrom": 2.506, "formation_energy_ev_per_atom": -0.13, "static_dielectric_constant": 18.335, "refractive_index": 3.36, "tauc_gap_ev": 1.04, "bulk_modulus_gpa": 21.579, "shear_modulus_gpa": 11.31, "electronic_dielectric_constant": 10.149, "hse06_gap_between_levels_at_gamma_ev": 1.027, "failures": [], "structure_from_the_learned_potential": {"cubic_cell_side_angstrom": 13.971, "positions_angstrom": {"Ge": [[4.085, 0.868, 9.034], [9.582, 12.131, 0.547], [12.348, 7.932, 1.131], [13.714, 2.153, 0.347], [9.362, 7.996, 13.225], [2.312, 5.774, 6.087], [0.836, 8.36, 1.542], [13.221, 6.588, 7.901], [7.766, 10.835, 1.433], [7.941, 12.332, 3.515], [8.1, 1.795, 0.411], [5.106, 10.64, 4.16], [13.074, 11.547, 5.185], [9.962, 6.143, 3.719], [5.444, 11.142, 7.535], [1.74, 0.117, 2.353], [1.575, 13.465, 6.899], [8.472, 4.535, 7.086], [4.61, 5.87, 1.322], [10.089, 8.181, 9.598], [12.334, 13.278, 8.347], [4.248, 3.403, 0.956], [8.615, 6.614, 5.83], [13.138, 4.138, 4.355], [2.044, 7.297, 9.667], [1.556, 1.354, 12.723], [9.72, 5.395, 13.248], [4.185, 5.447, 11.769], [2.739, 7.235, 0.234], [3.867, 2.221, 12.743], [1.694, 8.914, 3.862], [0.869, 13.216, 10.57]], "S": [[1.085, 12.606, 4.828], [2.206, 5.479, 12.822], [13.546, 0.446, 1.809], [13.762, 0.808, 7.515], [4.205, 3.416, 10.835], [9.647, 12.659, 12.341], [3.864, 10.53, 6.045], [9.495, 3.22, 1.54], [7.809, 8.979, 11.894], [12.113, 6.103, 4.712], [6.324, 1.458, 8.558], [12.718, 11.291, 7.393], [7.073, 9.619, 4.535], [0.74, 10.395, 0.591], [0.558, 5.589, 9.798], [12.556, 8.38, 9.544], [1.597, 8.919, 11.179], [8.795, 13.907, 1.794], [1.014, 1.549, 10.524], [1.626, 13.05, 12.694]], "Sb": [[7.105, 2.814, 10.409], [7.991, 11.305, 11.084], [11.844, 11.52, 1.843], [6.082, 7.477, 5.467], [0.389, 4.347, 1.826], [1.845, 11.479, 8.71], [9.39, 3.499, 3.924], [12.999, 6.998, 11.568], [11.074, 4.04, 7.443], [8.668, 10.486, 7.008], [3.134, 10.92, 0.496], [11.549, 2.161, 5.256], [3.828, 8.99, 12.416], [10.114, 2.207, 9.414], [12.5, 3.009, 10.935], [10.808, 9.029, 3.036], [4.906, 13.551, 0.812], [7.414, 2.439, 5.792], [6.557, 5.736, 3.188], [5.075, 3.713, 4.649]], "Se": [[10.182, 7.956, 7.091], [1.649, 7.862, 7.351], [9.968, 10.756, 9.38], [4.337, 6.784, 9.81], [5.368, 0.485, 12.302], [4.291, 12.104, 9.421], [6.712, 9.272, 8.288], [5.454, 12.908, 3.583], [3.483, 0.818, 6.606], [10.917, 5.441, 10.976], [11.867, 5.656, 0.605], [0.726, 4.032, 6.271], [6.023, 2.062, 1.945], [11.55, 9.155, 13.094], [2.411, 2.617, 2.449], [12.53, 12.783, 10.647], [7.047, 12.668, 6.904], [4.409, 5.009, 6.887], [8.391, 8.517, 1.439], [4.251, 9.307, 2.353], [6.0, 5.776, 13.237], [2.285, 6.459, 3.858], [11.286, 12.677, 4.158], [11.686, 1.9, 13.076], [6.172, 11.428, 13.713], [7.476, 5.073, 9.2], [10.118, 0.02, 7.999], [13.09, 9.227, 4.7]]}}, "structure_relaxed_by_dft": {"cubic_cell_side_angstrom": 13.964, "positions_angstrom": {"Ge": [[4.145, 0.866, 9.094], [9.418, 12.138, 0.62], [12.387, 7.888, 1.141], [13.752, 2.085, 0.366], [9.366, 7.947, 13.269], [2.318, 5.761, 6.13], [0.915, 8.347, 1.506], [13.155, 6.501, 7.923], [7.523, 10.842, 1.374], [7.849, 12.36, 3.517], [7.985, 1.806, 0.403], [5.088, 10.764, 4.286], [13.165, 11.419, 5.091], [10.074, 6.12, 3.625], [5.448, 10.973, 7.705], [2.275, 0.458, 2.603], [1.558, 13.35, 6.835], [8.562, 4.638, 7.162], [4.71, 5.969, 1.274], [10.043, 8.113, 9.323], [12.188, 13.077, 7.99], [4.161, 3.552, 0.91], [8.775, 6.678, 5.779], [13.176, 4.067, 4.35], [1.998, 7.279, 9.681], [1.434, 1.421, 12.539], [9.648, 5.393, 13.34], [4.183, 5.446, 11.74], [2.867, 7.353, 0.211], [3.748, 2.234, 12.742], [1.764, 8.896, 3.827], [0.682, 13.301, 10.398]], "S": [[1.172, 12.462, 4.763], [2.232, 5.616, 12.828], [0.132, 0.338, 1.73], [13.688, 0.667, 7.307], [4.084, 3.44, 10.832], [9.508, 12.511, 12.389], [3.865, 10.428, 6.147], [9.375, 3.26, 1.554], [8.029, 8.64, 11.64], [12.202, 6.057, 4.648], [6.303, 1.753, 8.508], [12.879, 11.064, 7.293], [7.036, 9.672, 4.535], [0.755, 10.437, 0.674], [0.6, 5.525, 9.799], [12.524, 8.28, 9.519], [1.508, 8.91, 11.138], [8.709, 0.022, 1.877], [0.983, 1.585, 10.296], [1.284, 13.114, 12.557]], "Sb": [[7.515, 2.856, 10.377], [7.799, 11.096, 11.219], [11.832, 11.571, 1.675], [6.183, 7.561, 5.611], [0.354, 4.329, 1.824], [1.733, 11.449, 8.714], [9.312, 3.527, 3.945], [12.991, 6.985, 11.603], [11.059, 3.784, 7.594], [8.873, 10.843, 7.112], [3.069, 11.163, 0.429], [11.486, 2.113, 5.191], [3.821, 9.174, 12.363], [10.17, 1.805, 9.501], [12.175, 3.11, 11.145], [10.843, 9.121, 2.973], [4.757, 13.81, 1.096], [7.378, 2.514, 5.983], [6.538, 5.796, 3.26], [5.058, 3.779, 4.801]], "Se": [[10.411, 8.08, 6.838], [1.559, 7.818, 7.346], [9.997, 10.671, 9.469], [4.332, 6.914, 9.865], [5.158, 0.398, 12.497], [4.191, 11.968, 9.527], [6.788, 9.144, 8.295], [5.502, 13.064, 4.062], [3.423, 0.833, 6.704], [10.831, 5.521, 11.067], [11.828, 5.6, 0.66], [0.829, 3.913, 6.209], [5.917, 2.175, 1.949], [11.591, 9.058, 13.065], [2.509, 2.987, 2.626], [12.324, 12.859, 10.359], [7.02, 12.667, 7.39], [4.402, 5.052, 7.038], [8.392, 8.551, 1.44], [4.257, 9.634, 2.317], [6.061, 5.773, 13.157], [2.293, 6.437, 3.892], [11.299, 12.515, 4.098], [11.599, 1.78, 13.27], [6.13, 11.01, 13.424], [7.601, 5.193, 9.283], [10.123, 13.505, 7.003], [13.183, 9.13, 4.531]]}}, "run_times": ["melt and quench on a learned NEP in LAMMPS, and an anneal on PET-MAD-S 1.6, 6 runs (100 atoms): 1,047 to 1,311 s each on 4 vCPUs (AMD EPYC).", "r²SCAN+rVV10 relaxation in VASP, 6 runs (100 atoms): 642 to 1,486 s each on 16 vCPUs (AMD EPYC, Intel Xeon).", "r²SCAN response to a field in VASP, 4 runs (100 atoms): 1,321 to 2,699 s each on 16 vCPUs (AMD EPYC, Intel Xeon).", "r²SCAN+rVV10 force constants in VASP, 4 runs (100 atoms): 485 to 1,225 s each on 16 vCPUs (AMD EPYC, Intel Xeon).", "r²SCAN+rVV10 elastic constants in VASP, 6 runs (100 atoms): 871 to 1,074 s each on 16 vCPUs (AMD EPYC).", "HSE06 levels in VASP, 4 runs (100 atoms): 182 to 209 s each on 16 vCPUs (AMD EPYC, Intel Xeon).", "r²SCAN optical spectrum in VASP, 4 runs (100 atoms): 527 to 717 s each on 16 vCPUs (AMD EPYC, Intel Xeon)."]}